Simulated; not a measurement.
{"formula": "TaNb3Mo", "space_group": "Cm", "property": "optical response and colour of a metal", "method": {"name": "r²SCAN", "program": "dft", "known_error": "In our tests on 21 metals, its reflectance near 633 nm missed the measured one by 4 percentage points in the median, but by 19 to 28 in copper, TiN and AuAl₂, and in an earlier test by 38 in VN."}, "notes": ["The spectrum is that of independent particles, without local fields or spin–orbit coupling. The free electrons' damping isn't calculated, but taken as 0.1 eV. The transitions between bands are smeared by 0.1 eV, and their lifetimes, which would smooth peaks and dips, are left out.", "A reflectance is a flat surface's at normal incidence, and the colour is that of its mirror reflection in daylight. They and ε are means over polarisations. The film is free-standing and has that mean ε, and the sunlight is AM1.5G. The sphere is far smaller than the wavelength, and a value for a range is a mean over photon energy.", "The lowest plasmon is taken as the first energy at which ε₁ rises through zero with an ε₂ under 2, or under 5 if that zero is sharp. The strongest peak of energy loss can lie far higher. Over 8 eV ε₁ often grazes zero, so the plasmon can be many eV wide, and another zero could have counted. Its energy hasn't been tested against measurement."], "caution": "The crystal's structure or ground state is in some doubt; see the notes after the results.", "values": {"unscreened_plasma_energy_of_free_electrons_eV": 6.53, "least_unscreened_plasma_energy_over_polarisations_eV": 5.92, "polarisation_of_plasmon_and_onset": "in the direction in which the crystal conducts best", "lowest_plasmon_eV": 10.58, "interband_onset_eV": null, "reflectance_percent": {"450 nm": 57, "550 nm": 58, "633 nm": 59, "650 nm": 59}, "permittivity_at_633_nm": {"ε1": -3.7, "ε2": 23}, "interband_ε2": {"0.5 eV": 126, "0.75 eV": 49, "1 eV": 23, "1.25 eV": 19, "1.5 eV": 20, "2 eV": 22, "3 eV": 18, "5 eV": 20}, "plasmonic_quality_−ε1/ε2_at_633_nm": 0.16, "colour_CIELAB": {"L*": 81, "a*": 0, "b*": 1, "C*": 1}, "sunlight_absorbed_by_an_opaque_piece_percent": 31, "daylight_through_a_10_nm_film_percent": 19, "width_of_hyperbolic_range_eV": 0.0, "absorption_of_a_small_sphere_in_water_um2_per_um3": {"400 to 700 nm": 12, "700 to 1350 nm": 4.2}, "mean_interband_ε2_from_800_to_2500_nm": 38}, "structure": {"cell": {"a": 13.507, "b": 4.525, "c": 2.892, "beta": 98.71}, "sites": [["Ta", "2a", 0, 0, 0], ["Nb", "2a", 0.1942, 0, 0.7659], ["Nb", "2a", 0.3984, 0, 0.57], ["Nb", "2a", 0.7963, 0, 0.192], ["Mo", "2a", 0.597, 0, 0.3878]], "relaxed_in": "r²SCAN", "starting_structure": "a calculated one from the Alexandria database"}, "ground_state": {"method": "r²SCAN", "program": "dft", "energy_above_hull_meV_per_atom": 38, "magnetic_order": "none"}, "notes_on_the_results": {"notes": ["The free electrons' plasma energy is 6.53 eV (7.1 at 30° from a, 6.6 at 38° from c and 5.9 along b). The plasmon is given for light polarised in the direction in which the crystal conducts best. That polarisation's ε₁ first rises through zero at 4.01 eV, but with an ε₂ of 14 that is too damped to count as a plasmon. The lowest zero that is sharp, or has little loss, is the plasmon at 10.58 eV.", "Up to 8 eV, the mean ε₂ of the transitions between bands has a local peak of 21 at 4.9 eV. For light polarised in the direction in which the crystal conducts best, the ε₂ of the transitions between bands is already over 1 at 0.3 eV, the lowest energy that is looked at, so no onset is given. A clear window, in which it stays under 1 just above the plasmon, is looked for only where the plasmon lies under 5 eV.", "At 633 nm, depending on the polarisation, the reflectance runs from 57 to 60%, a contrast of 3 points.", "The absorption of a small sphere of it in water has no strong, clear peak between 0.5 and 5 eV, but rises to 26 μm² per μm³ by 5 eV. The sphere's plasmon needs ε₁ near −3.5 and a small ε₂.", "From 3.79 eV to 4.01 eV, ε₁ is negative for one polarisation and positive for another, and that is the widest of several such stretches. But to count as hyperbolic it has to be larger in size than ε₂ in both, and no such range is 0.05 eV wide. Within that stretch it comes nearest at 3.92 eV, where ε is −0.77 + 14i at 36° from a and 0.83 + 16i along b.", "The remaining notes are on the crystal's structure and ground state.", "Another structure of this formula, one from Alexandria in space group P-1, lies 21 meV per atom below the crystal."]}, "run_times": {"this_property": ["r²SCAN single point with independent-particle optics (5 atoms, 768 k-points, 87 bands, k·p interpolation between the k-points): 2.9 min on 4 vCPUs (Intel Xeon)."]}}